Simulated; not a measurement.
{"material": "amorphous Sb₄₀S₅₀Te₁₀", "nominal_atomic_percent": {"S": 50.0, "Sb": 40.0, "Te": 10.0}, "how_its_cells_were_made": "A learned potential (a NEP) cooled 6 melts of about 100 atoms (starting temperature 1200 K) at 0.7 K/ps, under 0.3 GPa, and another, PET-MAD, annealed them. VASP, in r²SCAN+rVV10 without spin, then relaxed each glass's atoms and volume at 0 K. The melts were cooled under a load, which was chosen to bring six trial glasses near their measured densities. So fast a quench leaves more disorder than a real glass has, and the composition may really crystallise or unmix.", "cell": "Number 4 of 6. One cell's values scatter about the glass's.", "atoms_in_the_cell": {"S": 50, "Sb": 40, "Te": 10}, "structure": {"method": "A learned potential's quench, last relaxed in r²SCAN+rVV10 by our DFT code.", "cubic_cell_side_angstrom": 14.273, "positions_angstrom": {"S": [[2.07, 7.05, 12.0], [11.53, 0.38, 13.41], [11.87, 10.18, 10.12], [2.37, 9.19, 6.62], [1.29, 10.19, 9.65], [9.28, 4.52, 7.67], [12.88, 6.67, 3.17], [11.73, 6.06, 13.86], [13.69, 13.03, 9.39], [10.84, 10.9, 13.44], [3.56, 5.23, 7.68], [13.48, 3.16, 0.38], [1.38, 1.51, 3.94], [10.12, 11.57, 2.62], [9.35, 1.14, 6.86], [5.76, 10.25, 3.32], [13.32, 1.62, 6.74], [9.48, 5.08, 11.27], [11.95, 1.75, 9.75], [6.67, 7.68, 1.3], [5.84, 5.73, 11.6], [5.16, 1.7, 3.02], [2.86, 10.31, 12.63], [7.46, 11.18, 0.28], [13.01, 5.72, 10.83], [4.12, 7.01, 3.74], [0.67, 1.16, 12.06], [2.21, 10.07, 3.46], [6.13, 2.61, 6.92], [0.64, 5.15, 5.5], [8.21, 8.07, 12.48], [0.71, 4.19, 8.99], [13.65, 7.68, 7.72], [10.05, 7.63, 8.51], [6.65, 6.75, 6.78], [3.41, 13.0, 3.46], [6.1, 10.92, 11.52], [6.34, 13.13, 5.16], [9.62, 7.99, 3.59], [4.26, 5.1, 0.34], [3.52, 2.8, 11.98], [8.52, 0.59, 2.72], [13.62, 12.19, 2.09], [1.33, 5.76, 1.83], [0.2, 12.1, 13.02], [9.85, 3.06, 0.65], [0.46, 9.0, 0.7], [6.38, 10.66, 7.88], [2.28, 2.4, 0.96], [4.56, 8.49, 9.74]], "Sb": [[11.14, 14.26, 8.18], [13.74, 0.64, 14.24], [9.51, 12.61, 0.36], [11.29, 6.94, 5.07], [1.35, 11.26, 1.02], [6.31, 13.28, 12.17], [7.56, 12.81, 7.73], [9.8, 5.07, 2.02], [4.15, 8.87, 2.11], [4.44, 11.41, 5.1], [12.27, 10.15, 2.13], [9.99, 13.63, 4.19], [0.99, 8.3, 4.75], [0.46, 11.46, 7.71], [0.01, 1.24, 9.09], [12.89, 5.44, 8.41], [11.79, 12.31, 11.55], [3.58, 0.76, 4.83], [14.16, 14.25, 5.11], [1.72, 7.92, 8.67], [7.79, 5.5, 13.08], [1.74, 4.44, 13.96], [1.9, 13.33, 11.7], [8.07, 2.55, 8.43], [4.59, 11.05, 9.59], [9.56, 9.97, 9.38], [13.63, 4.33, 3.49], [11.04, 7.01, 11.66], [1.88, 3.59, 6.9], [0.7, 9.13, 12.42], [8.04, 6.26, 8.89], [4.55, 2.28, 14.19], [11.53, 3.64, 13.17], [4.25, 8.25, 12.18], [8.6, 9.0, 0.42], [5.55, 3.39, 10.74], [7.2, 7.29, 3.8], [6.22, 13.78, 2.73], [3.45, 4.83, 2.65], [5.39, 4.79, 6.06]], "Te": [[9.3, 13.35, 10.28], [7.45, 2.46, 12.52], [10.85, 4.05, 4.52], [2.51, 13.39, 7.34], [5.35, 14.26, 9.75], [7.29, 4.5, 3.22], [9.77, 11.17, 6.81], [12.8, 9.87, 4.93], [12.1, 0.88, 3.24], [3.94, 13.57, 13.84]]}}, "density": {"method": "The volume that VASP's r²SCAN+rVV10 gave after the learned potential's quench.", "known_error": "It was about 4% under the measured density in 32 chalcogenide glasses and films.", "g_per_cm3": 4.43}, "thermal_conductivity": {"method": "Calculated by the harmonic theory of Allen and Feldman, in r²SCAN+rVV10 without spin, by our plane-wave PAW DFT code. That relaxed the cell's atoms again at its volume, to 0.003 eV/Å, and found its force constants by perturbation theory, at 300 eV and Γ. They were interpolated to 4×4×4 wavevectors, with the long-ranged forces of the Born charges. A mode's diffusivity sums its couplings to the others by the heat flux, and we gave that sum's delta function a Gaussian's standard deviation of 0.42 meV, which is four spacings of the lower half of the modes. The modes have Bose–Einstein statistics, and the structure is frozen at every temperature. Anharmonicity, the long free paths of sound waves, any electrons' heat and a film's interfaces are left out.", "known_error": "It usually reads low, and it failed its check on changes. For about 35 chalcogenide glasses and films at room temperature, it gave a median of about 0.75 of the measured value, and 0.6 to 1.15 for eight in ten. Most bulk selenides read about 0.7, as did Ge₂Sb₂Te₅, the best-measured film, while one laboratory's films and two Te-rich glasses mostly read high. It followed the changes among bulk Ge–Ga–Se glasses, but among like tellurides it did worse than assuming none. Other temperatures are unchecked, and many such glasses soften or crystallise below 600 K.", "at_300_k_w_per_m_k": 0.208, "along_x_y_and_z_at_300_k_w_per_m_k": [0.229, 0.196, 0.198], "by_temperature_w_per_m_k": {"100 K": 0.169, "150 K": 0.189, "200 K": 0.199, "250 K": 0.204, "300 K": 0.208, "400 K": 0.211, "500 K": 0.213, "600 K": 0.214}}, "dielectric_response": {"method": "Perturbation theory in r²SCAN+rVV10 by our DFT code, on one shifted k-point, with the ions' part from the harmonic modes at Γ. One soft mode can dominate that part in a cell.", "known_error": "These weren't checked against measurements, and defect levels in a quenched cell's gap can inflate them. In 99 chalcogenide cells the electronic constant was a median 6% above that of a method in VASP, and the static one 9%. In this cell, the program warned that the k-points may be too few for this response.", "electronic_dielectric_constant": 9.38, "static_dielectric_constant": 30.0, "mean_born_charges_e": {"S": -2.31, "Sb": 3.36, "Te": -1.89}}, "run_times": ["r²SCAN+rVV10 relaxation, perturbation theory with a field and Allen–Feldman sums in our DFT code (100 atoms): 680 s on 16 vCPUs (AMD EPYC)."]}